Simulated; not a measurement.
{"formula": "Cs2NiF6", "space_group": "Fm-3m", "property": "relaxed structure and formation energy", "method": {"name": "r²SCAN+U (U = 2.4 eV on Ni)", "program": "dft", "known_error": "On oxides and halides with a U in our tests, it missed measured formation enthalpies by 0.03 eV per atom and volumes by 1% on average. Its competing phases and elements may have used one too. Put on one zero, their energies agreed within 0.13 meV per atom in nine of ten, but about one magnetic run in fifty ended in another state."}, "notes": ["A learned potential took the relaxation's first steps, and DFT finished it. No distortion of lower symmetry was looked for, except any that an order of spins or orbitals brings, so the crystal may be unstable against one.", "The hull is built from a list of measured and predicted phases of these elements, in the same method. Most of those were relaxed by a learned potential and then loosely by DFT, which in a few left the potential's cell as it was.", "The energies of the metals with a U, and of O₂, F₂ and Cl₂, each have a shift that is fitted to measured formation enthalpies.", "In our tests on fluorides of Cr and Co, the method favoured the metal's higher valence by about 0.2 eV per metal atom, which bears on the energy above the hull.", "The formation energy is relative to bcc Cs, Ni's fitted energy and F₂'s fitted energy.", "In a compound of low-spin Fe, Co or Ni without moments, the gap in r²SCAN+U can be too wide as well as too narrow."], "structure": {"cell": {"a": 8.896}, "sites": [["Cs", "8c", 0.25, 0.25, 0.25], ["Ni", "4a", 0, 0, 0], ["F", "24e", 0.2003, 0, 0]], "relaxed_in": "r²SCAN+U (U = 2.4 eV on Ni)", "before_relaxation": {"source": "a calculated one from the Materials Project", "space_group": "Fm-3m", "cell": {"a": 8.859}, "sites": [["Cs", "8c", 0.25, 0.25, 0.25], ["Ni", "4a", 0, 0, 0], ["F", "24e", 0.2018, 0, 0]]}}, "values": {"formation_energy_eV_per_atom": -2.425, "energy_above_hull_meV_per_atom": 0, "band_gap_eV": 2.96, "gap_is_direct": false, "least_direct_gap_eV": 3.07, "density_g_per_cm3": 4.14, "volume_Å3_per_atom": 19.56, "magnetic_order": "none", "dimensions_of_bonding": 3, "is_polar": false, "nearest_neighbours_Å": {"Ni–F": 1.78, "Cs–F": 3.18}, "neighbours": {"Cs": "12 F at 3.18 Å [distorted CsF₁₂ cuboctahedron]", "Ni": "6 F at 1.78 Å [NiF₆ octahedron]", "F": "1 Ni at 1.78 Å and 4 Cs at 3.18 Å"}, "shortest_distances_of_other_pairs_Å": {"Cs–Ni": 3.85}, "lowest_mixture_of_other_formulas": [{"formula": "Cs3NiF7", "space_group": "P4/mbm", "share_of_atoms": 0.778, "formation_energy_eV_per_atom": -2.508, "structure_is_from": "the Materials Project"}, {"formula": "CsNi4F12", "space_group": "R3", "share_of_atoms": 0.172, "formation_energy_eV_per_atom": -2.14, "structure_is_from": "our own calculations"}, {"formula": "F2", "share_of_atoms": 0.051}], "energy_above_that_mixture_meV_per_atom": -107}, "notes_on_the_results": {"notes": ["Another structure of this formula, one built by analogy with a form of Cs₂PtF₆, in space group P-3m1, lies 19 meV per atom above the crystal.", "The relaxed crystal is itself among the listed phases, one from the Materials Project, and the Materials Project or the COD lists a sample in its space group.", "No moments survive from a start with parallel spins.", "Occupations of the d shells' natural orbitals, out of 1 for each spin, with U = 2.4 eV on Ni: Ni, 1.00 × 3, 0.47 × 2 in both spins.", "The band gap is indirect, from Γ to X. The least direct gap lies at X."]}, "run_times": {"relaxation_and_ground_state": ["r²SCAN+U single point, 3 runs (9 atoms): from 8 s to 10 s (both of those: 4×4×4 k-mesh, spin-polarised) on 4 vCPUs (AMD EPYC), summing to 27 s.", "r²SCAN+U relaxation (9 atoms, 4×4×4 k-mesh, 5 steps): 9 s on 4 vCPUs (AMD EPYC).", "r²SCAN+U single point with band energies, 3 runs (9 atoms, 6×6×6 k-mesh): from 7 s (bands at 11 k-points) to 11 s (bands at 32 k-points) on 4 vCPUs (AMD EPYC), summing to 26 s.", "Together these used 4.1 vCPU-minutes."]}}